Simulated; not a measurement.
{"material": "amorphous Si₆₁Al₁₅Mg₁₃B₁₁ oxynitride with 61% N", "nominal_atomic_percent": {"Al": 6.43, "B": 4.71, "Mg": 5.57, "N": 34.86, "O": 22.29, "Si": 26.14}, "how_its_cells_were_made": "The learned potential PET-MAD-S 1.6 cooled 6 melts of about 100 atoms (starting temperature 3800 to 4400 K) at 100 to 120 K/ps, with its pressure corrected to DFT's, to 45% of their starting temperature, and then to 300 K in a few ps. VASP, in r²SCAN+rVV10 without spin, then relaxed each glass's atoms and volume at 0 K. Springs kept the hot anions from pairing. So fast a quench leaves more disorder than a real glass has, and the composition may really crystallise or unmix.", "cell": "Number 2 of 6. One cell's values scatter about the glass's.", "atoms_in_the_cell": {"Al": 7, "B": 5, "Mg": 5, "N": 36, "O": 23, "Si": 27}, "structure": {"method": "A learned potential's quench, last relaxed in r²SCAN+rVV10 by our DFT code.", "cubic_cell_side_angstrom": 10.622, "positions_angstrom": {"Al": [[2.3, 3.0, 6.66], [6.38, 8.39, 4.98], [0.54, 0.6, 1.61], [1.11, 6.36, 0.55], [7.75, 6.29, 1.42], [9.5, 4.89, 2.78], [8.14, 3.23, 0.11]], "B": [[5.62, 4.49, 0.95], [5.31, 9.86, 6.27], [6.53, 0.24, 2.23], [8.95, 0.63, 6.52], [0.37, 6.98, 6.43]], "Mg": [[10.06, 2.69, 4.58], [1.93, 7.13, 3.92], [6.59, 0.48, 8.55], [7.0, 1.26, 5.01], [6.82, 3.03, 2.7]], "N": [[1.25, 10.15, 5.57], [8.38, 4.11, 9.08], [5.9, 9.25, 9.39], [9.19, 0.82, 5.09], [0.76, 2.39, 1.29], [3.29, 10.0, 9.26], [3.56, 3.56, 5.47], [1.39, 7.01, 7.44], [4.51, 4.42, 0.05], [0.55, 9.09, 9.19], [2.97, 9.11, 3.35], [5.64, 7.83, 3.39], [1.08, 7.72, 1.8], [4.97, 1.65, 9.22], [1.93, 10.24, 0.94], [5.3, 8.45, 6.52], [0.19, 6.74, 5.09], [8.32, 4.05, 3.95], [8.49, 9.99, 9.53], [0.59, 0.88, 9.73], [7.28, 7.54, 8.25], [0.87, 0.57, 3.37], [8.03, 7.71, 5.38], [9.98, 8.95, 3.8], [5.84, 5.31, 4.83], [1.91, 4.91, 1.24], [6.42, 3.3, 0.6], [3.96, 8.43, 1.05], [7.92, 5.37, 6.68], [10.41, 6.44, 9.85], [9.14, 6.86, 2.71], [10.11, 0.42, 7.38], [6.05, 5.45, 1.97], [2.47, 1.35, 7.53], [9.76, 9.91, 1.35], [8.96, 4.77, 0.94]], "O": [[4.92, 0.22, 7.14], [7.68, 7.62, 0.32], [0.83, 2.3, 5.92], [8.71, 1.62, 0.32], [9.78, 7.42, 7.33], [4.34, 7.47, 9.01], [7.01, 10.3, 1.07], [2.48, 3.01, 9.93], [5.43, 2.55, 3.9], [5.9, 4.03, 8.45], [3.69, 5.99, 4.01], [6.0, 10.16, 5.11], [3.82, 5.89, 6.81], [1.83, 4.38, 7.53], [7.69, 0.69, 6.99], [7.13, 3.2, 6.3], [7.28, 1.11, 2.92], [5.27, 10.43, 2.57], [2.92, 3.03, 2.91], [2.49, 5.8, 9.52], [3.4, 0.99, 4.51], [0.13, 3.74, 9.67], [0.38, 4.09, 3.32]], "Si": [[4.63, 8.96, 2.62], [0.27, 7.53, 8.65], [8.17, 7.01, 6.91], [1.72, 10.18, 9.91], [9.4, 7.49, 4.38], [0.95, 2.48, 10.25], [5.36, 3.16, 9.77], [10.08, 10.43, 8.93], [10.09, 8.45, 2.18], [7.35, 4.52, 5.26], [2.38, 8.88, 1.71], [2.24, 10.55, 4.18], [3.84, 0.75, 8.32], [4.34, 8.84, 10.02], [5.33, 6.15, 3.39], [2.87, 4.49, 10.51], [9.65, 4.9, 9.91], [7.48, 8.55, 9.66], [1.06, 0.81, 6.69], [10.43, 10.44, 4.49], [4.22, 5.09, 5.43], [3.87, 2.52, 4.15], [8.5, 0.03, 0.55], [2.5, 5.78, 7.81], [7.37, 4.13, 7.75], [1.52, 3.55, 2.24], [5.6, 8.01, 8.09]]}}, "density": {"method": "The volume that VASP's r²SCAN+rVV10 gave after the learned potential's quench.", "known_error": "It was 4% from the measured density (root mean square) in 45 oxide glasses and dense films.", "g_per_cm3": 2.76}, "thermal_conductivity": {"method": "Calculated by the harmonic theory of Allen and Feldman, in r²SCAN+rVV10 without spin, by our plane-wave PAW DFT code. That relaxed the cell's atoms again at its volume, to 0.003 eV/Å, and found its force constants by perturbation theory, at 500 eV and Γ. They were interpolated to 4×4×4 wavevectors, with the long-ranged forces of the Born charges. A mode's diffusivity sums its couplings to the others by the heat flux, and we gave that sum's delta function a Gaussian's standard deviation of 1.7 meV, which is four spacings of the lower half of the modes. The modes have Bose–Einstein statistics, and the structure is frozen at every temperature. Anharmonicity, the long free paths of sound waves, any electrons' heat and a film's interfaces are left out.", "known_error": "It usually reads low, and it failed its check on films. For about 55 bulk oxide glasses at room temperature, it gave a median 0.8 of the measured value, and 0.65 to 1.1 for eight in ten. About a quarter of those were measured as diffusivities, which we multiplied by our own heat capacities. For 19 oxide and nitride films the median was 0.8 too, but that range was 0.5 to 1.6, and it predicted the changes between one laboratory's films no better than assuming none. In–Zn and In–Ga–Zn oxides read 0.45 to 0.75, and no oxide of Hf or Zr could be checked. Other temperatures are nearly unchecked, and the cold values can be much lower still, as Si₃N₄'s was at 100 K.", "at_300_k_w_per_m_k": 1.16, "along_x_y_and_z_at_300_k_w_per_m_k": [1.14, 1.01, 1.32], "by_temperature_w_per_m_k": {"100 K": 0.467, "150 K": 0.721, "200 K": 0.912, "250 K": 1.05, "300 K": 1.16, "400 K": 1.3, "500 K": 1.39, "600 K": 1.44}}, "dielectric_response": {"method": "Perturbation theory in r²SCAN+rVV10 by our DFT code, on a shifted 2×2×2 mesh, with the ions' part from the harmonic modes at Γ. One soft mode can dominate that part in a cell.", "known_error": "These weren't themselves checked against measurements. In 356 oxide cells both constants were a median 2% above those of a method in VASP, whose static constant erred by about 25% against measured oxides. That one was 1.6 to 1.8 times too high for five of nine films with much La or Zr, and only 0.4 to 0.6 of the four highest measured constants, those of Nb₂O₅, SrTa₂O₆, LaLuO₃ and a bismuth borate.", "electronic_dielectric_constant": 3.33, "static_dielectric_constant": 7.55, "mean_born_charges_e": {"Al": 2.67, "B": 2.01, "Mg": 2.16, "N": -2.26, "O": -1.89, "Si": 3.15}}, "run_times": ["r²SCAN+rVV10 relaxation, perturbation theory with a field and Allen–Feldman sums in our DFT code (103 atoms): 360 s on 16 vCPUs (AMD EPYC)."]}